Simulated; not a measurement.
{"material": "amorphous Al₆₈Hf₂₀Nb₁₂ oxide", "nominal_atomic_percent": {"Al": 25.0, "Hf": 7.35, "Nb": 4.41, "O": 63.24}, "how_its_cells_were_made": "The learned potential PET-MAD-S 1.6 cooled 6 melts of about 102 atoms (starting temperature 3000 to 3500 K) at 66 to 78 K/ps, with its pressure corrected to DFT's, to 45% of their starting temperature, and then to 300 K in a few ps. VASP, in r²SCAN+rVV10 without spin, then relaxed each glass's atoms and volume at 0 K. Springs kept the hot anions from pairing. So fast a quench leaves more disorder than a real glass has, and the composition may really crystallise or unmix.", "cells": 6, "density": {"method": "The volume that VASP's r²SCAN+rVV10 gave after the learned potential's quench.", "known_error": "It was 4% from the measured density (root mean square) in 45 oxide glasses and dense films.", "g_per_cm3": 5.08}, "thermal_conductivity": {"method": "Calculated by the harmonic theory of Allen and Feldman, in r²SCAN+rVV10 without spin, by our plane-wave PAW DFT code. That relaxed each cell's atoms again at its volume, to 0.003 eV/Å, and found its force constants by perturbation theory, at 500 eV and Γ. They were interpolated to 4×4×4 wavevectors, with the long-ranged forces of the Born charges. A mode's diffusivity sums its couplings to the others by the heat flux, and we gave that sum's delta function a Gaussian's standard deviation of 1.4 meV, which is four spacings of the lower half of the modes. The modes have Bose–Einstein statistics, and the structure is frozen at every temperature. Anharmonicity, the long free paths of sound waves, any electrons' heat and a film's interfaces are left out.", "known_error": "It usually reads low, and it failed its check on films. For about 55 bulk oxide glasses at room temperature, it gave a median 0.8 of the measured value, and 0.65 to 1.1 for eight in ten. About a quarter of those were measured as diffusivities, which we multiplied by our own heat capacities. For 19 oxide and nitride films the median was 0.8 too, but that range was 0.5 to 1.6, and it predicted the changes between one laboratory's films no better than assuming none. In–Zn and In–Ga–Zn oxides read 0.45 to 0.75, and no oxide of Hf or Zr could be checked. Other temperatures are nearly unchecked, and the cold values can be much lower still, as Si₃N₄'s was at 100 K.", "numerical_tests": "In tests on three to fourteen oxide cells each, other k-points, a higher cutoff or HSE06 moved the value at 300 K by under 2%. Twice the atoms moved Al₂O₃'s by 2%, and SiO₂'s by −1 ± 8%. VASP's force constants, with our own sum, agreed within 3% in two cells.", "cautions": ["Some of these results are doubtful; see the notes after them."], "at_300_k_w_per_m_k": 1.11, "its_standard_error_over_the_cells": 0.02, "by_cell_at_300_k_w_per_m_k": {"1": 1.09, "2": 1.09, "3": 1.13, "4": 1.05, "5": 1.11, "6": 1.17}, "thermal_diffusivity_at_300_k_mm2_per_s": 0.437, "by_temperature_w_per_m_k": {"100 K": 0.429, "150 K": 0.669, "200 K": 0.858, "250 K": 1.0, "300 K": 1.11, "400 K": 1.24, "500 K": 1.32, "600 K": 1.37}, "notes_on_the_results": {"cautions": ["In cell 3, some interpolated modes away from Γ are imaginary, and are left out."]}}, "minimum_thermal_conductivity": {"method": "Cahill and Pohl's formula, for comparison, with the speeds of sound from Voigt's averages of VASP's r²SCAN+rVV10 elastic constants. For those a learned potential proposed how the ions follow a strain.", "known_error": "For about 75 oxides and nitrides, the value at 300 K was a median 1.0 times the measured one, and 0.7 to 1.6 for eight in ten. Such cells' Young's moduli average about a fifth under the measured ones, so the speeds are probably a tenth low.", "longitudinal_and_transverse_speeds_km_per_s": [6.34, 3.39], "at_300_k_w_per_m_k": 1.2, "at_high_temperature_w_per_m_k": 1.5}, "thermodynamics": {"method": "Our harmonic sums over the same r²SCAN+rVV10 modes of our DFT code, at constant volume.", "known_error": "They weren't checked against measurements. They leave out anharmonicity, expansion, the glass transition and the configurational entropy.", "heat_capacity_j_per_g_k": {"100 K": 0.163, "150 K": 0.271, "200 K": 0.365, "250 K": 0.44, "300 K": 0.498, "400 K": 0.576, "500 K": 0.623, "600 K": 0.653}, "vibrational_entropy_at_300_k_j_per_k_and_mole_of_atoms": 15.3, "zero_point_energy_mev_per_atom": 83.3}, "vibrations": {"method": "Our sums over the same harmonic r²SCAN+rVV10 modes and Allen–Feldman diffusivities of our DFT code, with the cells pooled. A participation ratio is 1 where all atoms share a mode's energy equally.", "known_error": "They weren't checked against measurements. In four cells of various glasses, VASP's wavenumbers agreed within about 5 cm⁻¹ (root mean square). So small a cell describes the lowest band poorly, and overstates a localised mode's participation ratio.", "columns": ["per cent of the modes", "their mean diffusivity in mm²/s", "per cent of the conductivity at 300 K", "their mean participation ratio at Γ", "per cent of the infrared intensity at Γ, by the Born charges of every cell"], "by_wavenumber_per_cm": {"0 to 100": [4.7, 0.719, 11.3, 0.15, 0.7], "100 to 200": [12.8, 0.469, 19.2, 0.32, 3.7], "200 to 300": [14.5, 0.486, 21.1, 0.46, 8.9], "300 to 400": [14.5, 0.453, 17.6, 0.46, 12.5], "400 to 500": [13.3, 0.412, 12.7, 0.42, 14.9], "500 to 600": [12.5, 0.345, 8.4, 0.39, 19.0], "600 to 700": [9.7, 0.296, 4.6, 0.33, 18.1], "700 to 800": [8.4, 0.281, 3.0, 0.27, 11.8], "800 to 900": [6.7, 0.25, 1.7, 0.2, 7.2], "900 to 1000": [2.7, 0.209, 0.5, 0.09, 3.0], "1000 to 1100": [0.1, 0.04, 0.0, 0.02, 0.2]}}, "dielectric_response": {"method": "Perturbation theory in r²SCAN+rVV10 by our DFT code, on a shifted 2×2×2 mesh, with the ions' part from the harmonic modes at Γ. One soft mode can dominate that part in a cell, so these are medians over every cell.", "known_error": "These weren't themselves checked against measurements. In 356 oxide cells both constants were a median 2% above those of a method in VASP, whose static constant erred by about 25% against measured oxides. That one was 1.6 to 1.8 times too high for five of nine films with much La or Zr, and only 0.4 to 0.6 of the four highest measured constants, those of Nb₂O₅, SrTa₂O₆, LaLuO₃ and a bismuth borate.", "electronic_dielectric_constant": 3.55, "static_dielectric_constant": 14.0, "mean_born_charges_e": {"Al": 2.98, "Hf": 4.75, "Nb": 5.36, "O": -2.1}}, "run_times": ["r²SCAN+rVV10 relaxation, perturbation theory with a field and Allen–Feldman sums in our DFT code, 6 runs (101 to 103 atoms): 448 to 540 s each on 16 vCPUs (AMD EPYC)."]}